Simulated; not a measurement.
{"formula": "HgPdSe2", "space_group": "C2/m", "property": "band gap", "method": {"name": "HSE06, without phonons or spin–orbit coupling, but for the values that name the coupling", "program": "dft", "known_error": "In our tests on nine compounds of Pd, Pt or Ir without moments, none an oxide, fluoride or chloride, HSE06 missed the measured gap by 0.3 eV on average, either way."}, "notes": ["HSE06's band edges were sought on its k-mesh, at points where the ground state's bands lie at or near their edges, and where its own levels pointed to a narrower gap. So a place that symmetry doesn't fix is usually taken from those bands, and is only rough.", "The change that spin–orbit coupling makes to the gap is from HSE06 made self-consistent with it.", "Coordinates of k are in the reciprocal axes of the conventional cell."], "structure": {"cell": {"a": 8.238, "b": 3.652, "c": 6.391, "beta": 105.21}, "sites": [["Hg", "2a", 0, 0, 0], ["Pd", "2d", 0, 0.5, 0.5], ["Se", "4i", 0.1625, 0, 0.7177]], "relaxed_in": "r²SCAN+rVV10", "starting_structure": "a calculated one from the Alexandria database"}, "values": {"band_gap_eV": 1.16, "gap_type": "indirect", "valence_top_at": "near k = (0.5, 0, −0.17)", "conduction_bottom_at": "near k = (0.96, 0.29, 0.02)", "least_direct_gap_eV": 1.92, "least_direct_gap_at": "near k = (0.65, 0.28, 0.2)", "band_gap_with_spin_orbit_eV": 1.11, "least_direct_gap_with_spin_orbit_eV": 1.91}, "ground_state": {"method": "r²SCAN+rVV10", "program": "dft", "energy_above_hull_meV_per_atom": 35, "band_gap_eV": 0.62, "band_gap_with_spin_orbit_eV": 0.6, "magnetic_order": "none"}, "run_times": {"this_property": ["HSE06 single point with band energies, 2 runs (4 atoms): 9 s (36 k-points, bands at 4 k-points) and 11 s (192 k-points, bands at 14 k-points) on 16 vCPUs (Intel Xeon).", "HSE06+SOC single point with band energies (4 atoms, 36 k-points, bands at 4 k-points): 30 s on 16 vCPUs (Intel Xeon).", "Together these used 13 vCPU-minutes."]}}